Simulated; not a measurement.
{"formula": "SrPt5Ga3", "space_group": "Cmcm", "property": "orbital make-up of the electronic states", "method": {"name": "r²SCAN, with Löwdin's projections of the states", "program": "our DFT code", "known_error": "In our tests on 61 crystals, our DFT code and VASP agreed within 0.05 eV on a centre and 1 point on a share nine times in ten, but another choice of orbitals often changes a share by 10 to 60% of itself, and typically moves a centre by 0.1 eV, or by 0.3 for an early metal's d and 0.7 for a metal's p."}, "notes": ["Our DFT code projects the states on free atoms' orbitals, made orthogonal by Löwdin's method, and our own script averages over energy, so counts and shares are approximate.", "A shell's centre is the mean energy of the middle 80% of its filled states, over all its element's atoms, and its marks are the means around their 10% and 90% points. Its count includes its share of the bonds, so a formally empty shell has one too.", "Energies are from the Fermi level, and states are counted down to −12 eV, or −17 for Ga 4s and Ga 4p. A shell may have gaps between its marks, so its centre is a mean and needn't be a level. Weight in a distant band can pull a mark far out, and the centre too.", "Densities of states are of both spins, and are converged to about 5%, except beside narrow peaks and in dips. Those at the Fermi level are averaged over about 0.1 eV, so beside a steep edge they take in its tail.", "The rest of the states lies in shells that aren't named, such as most elements' outer s, or in no orbital, as between the atoms. Most metals' empty p shells aren't projected on, so their neighbours' counts and shares take in part of that weight.", "The empty d shell of Sr is projected on for the shares, and not for the counts.", "The d shell of Sr is wide enough to take in part of the neighbours' states, so its weight at the Fermi level can be too high.", "These states are calculated without spin–orbit coupling, which would split Pt 5d."], "values": {"filled_shells": {"Pt 5d": {"electrons_per_atom": 9.0, "centre_eV": -3.28, "lower_mark_eV": -5.6, "upper_mark_eV": -1.4}, "Ga 4s": {"electrons_per_atom": 1.3, "centre_eV": -7.07, "lower_mark_eV": -9.4, "upper_mark_eV": -1.8}, "Ga 4p": {"electrons_per_atom": 2.3, "centre_eV": -3.76, "lower_mark_eV": -6.9, "upper_mark_eV": -0.7}}, "states_at_the_fermi_level_per_eV_per_atom": 0.34, "mean_states_per_eV_per_atom_in_ranges_from_the_fermi_level": {"−1.5 to 0 eV": 0.54, "−0.3 to 0 eV": 0.31, "0 to 0.3 eV": 0.36, "0 to 1.5 eV": 0.33}, "shares_at_the_fermi_level_percent": {"Pt 5d": 43, "Ga 4p": 31, "Sr 4d": 8, "Ga 4s": 6, "the rest": 12}, "states_at_the_fermi_level_per_eV_per_atom_of_its_element": {"Sr 4d": 0.25, "Pt 5d": 0.27, "Ga 4s": 0.058, "Ga 4p": 0.31}}, "structure": {"cell": {"a": 4.062, "b": 12.932, "c": 12.696}, "sites": [["Sr", "4c", 0, 0.1666, 0.25], ["Pt", "4a", 0, 0, 0], ["Pt", "8f", 0, 0.199, 0.572], ["Pt", "8f", 0, 0.4499, 0.1431], ["Ga", "4c", 0, 0.8947, 0.25], ["Ga", "8f", 0, 0.3815, 0.5432]], "relaxed_in": "r²SCAN", "starting_structure": "a calculated one from the Alexandria database"}, "ground_state": {"method": "r²SCAN", "program": "our DFT code", "energy_above_hull_meV_per_atom": 71, "magnetic_order": "none"}, "notes_on_the_results": {"notes": ["Within 1.5 eV of the Fermi level the density of states, per eV and atom and averaged over about 0.1 eV, is highest (0.96) at the lower end of that range. Within 1.5 eV of the Fermi level it is lowest (0.29) at +1.20 eV."]}, "run_times": {"this_property": ["Our DFT code, r²SCAN single point with density of states, 2 runs (18 atoms, 243 k-points, 1,734-point k-mesh for the density of states): 2.4 to 2.8 min each on 16 vCPUs (Intel Xeon).", "Of these, the runs added for the analysis of the shells (methods run: r²SCAN) used 39 vCPU-minutes.", "Of these, the runs added for the analysis of the Fermi level (methods run: r²SCAN) used 45 vCPU-minutes.", "A calculation may also rest on runs that weren't added for it."]}}